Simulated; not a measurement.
{"fragment": "Cl", "formula": "Cl", "covered_by": "Co(Cp)*, 3 in the cell, or 2.0 a nm²", "abbreviations": {"Cp": "cyclopentadienyl, C5H5"}, "face": "CoSi₂(111)", "about": "Part of a network of reactions for the thermal atomic layer deposition of CoSi2 on itself. The slab was cut from the crystal at rev-vdW-DF2's lattice (a = 5.349 Å), and is 10.7 Å thick, with its lowest 50% of atoms held and Si outermost. In rev-vdW-DF2 it had the lowest surface energy of 18 endings of 9 low-index faces that aren't polar, each in its smallest cell, at chemical potentials midway between those of the film's equilibria with its two neighbouring solids. In rev-vdW-DF2's tests of this slab with Cl, CO and an adatom, a finer k-mesh than the energies' moved an energy of adsorption by up to 0.02 eV (1.6%), a wider cell (where the site was the same) by 0.01 eV (1.2%), and more held layers by 0.09 eV (7.5%), where the percentages are of those energies' mean size.", "method": "Plane-wave PAW DFT in our DFT code. rev-vdW-DF2 made the structures and vibrations, from starts that learned potentials proposed, and r²SCAN+rVV10, optB88-vdW and RPBE are single points on those structures. optB88-vdW is close kin to rev-vdW-DF2, so their agreement shows little. RPBE has no dispersion, so it binds large fragments too weakly, to the slab and to each other. A star marks what is adsorbed. Energies are electronic, with no zero-point energy unless they say so. PET-MAD ran with D3 dispersion. The slab is Co48Si96, with its lowest 72 atoms held, in a cell of 1.49 nm² by 27.5 Å, with a dipole correction. Its k-mesh is 2×2 shifted for structures and 3×3 shifted for energies, which are extrapolated from a Gaussian smearing of 0.2 eV. Each energy had a search for lower electronic states. rev-vdW-DF2's also tested for a magnet, and the other methods have spin only where it found one. In a bond or a structure the slab's atoms are marked (s) and the layer's (l), and z is from the slab's highest atom under the layer alone. Atoms count as bonded within 1.22 times the sum of their covalent radii plus 0.1 Å, and hollows of different stacking aren't told apart. Wavenumbers are with the slab held still, so by the reduced mass the stretch of a bond to one of its atoms is too low, by up to about half where that atom is much the lighter. The layer is held still too, so the stretch of a heavy atom's bond to one of its light atoms can be several times too low. The layer's copies are spectators, and whatever the equation names is added to them. Every structure has that same count, which stay whole on the slab but are arranged anew, and its energy is taken against the layer alone, as its own search arranged it, which needn't be the lowest way. What is added can squeeze the spectators into the rest of a small cell, which can cost more than on a wide face at this coverage. Only a metal atom that is added, bare or in a complex, may bond to spectators, and not if one of its ligands is their like. Any other bond to one counts as another species, and so as another step. Whether such a layer would form, or last at a process's temperature, isn't tested here.", "the_layer_alone_in_rev-vdW-DF2": {"copies_by_their_bonds": {"Co to 3 Co and 4 Si": 3}}, "known_errors": ["Against 9 binding energies of H, O and small molecules on Ru, Rh and Ir, derived from measurements, the mean absolute error was 0.33 eV (29% of the mean size) in rev-vdW-DF2, 0.49 (43%) in r²SCAN+rVV10, 0.33 (29%) in optB88-vdW and 0.29 (25%) in RPBE. In rev-vdW-DF2, all of them were too strong. RPBE's error is mostly that of NH₃ and two alkanes, which it binds too weakly or not at all. In rev-vdW-DF2, 7 differences between them of over 0.2 eV (0.61 on average) were 25% off, and 100% had the right sign. So rev-vdW-DF2 missed our pass mark (0.2 eV and 25%, with differences under 50% off and 85% right in sign). Trends between faces are barely tested. No measured case had a halogen, a precursor or a large ligand, or was on Mo or a compound.", "That check is of clean faces. Among spectators only two values were checked, water's binding among O on Ru and CO's barrier to burning among O on Rh (with 0.44 of a layer, against the measured 0.5), and the mean absolute error was 0.18 eV (20% of the mean size) in rev-vdW-DF2, 0.33 (37%) in r²SCAN+rVV10, 0.18 (21%) in optB88-vdW and 0.27 (30%) in RPBE. These are too few for a pass.", "A lower arrangement may exist. A fragment that is no step's reactant has seldom had such a start.", "Of 161 random states and tops on covered faces, a search twice as long from another seed found one lower by over 0.1 eV for 29 (18%), by 1.12 eV at most, and only a higher one for 25. It found one for 1 of the 2 that had none.", "In 14 random cases with no spin in the narrower cells, VASP's r²SCAN+rVV10 gave the saddles' heights over their two ends within 0.008 eV of this program's on average (1.0% of their mean size), and 0.04 eV at worst."], "search": "The learned potential PET-MAD relaxed 56 starts, and then 32 changes to the lowest. Another learned potential relaxed the lowest again. DFT relaxed 4 of the proposed structures.", "reaction": "Cl(g) → Cl*", "its_energy_eV": {"covered": {"rev-vdW-DF2": -3.67, "r²SCAN+rVV10": -3.69, "optB88-vdW": -3.71, "RPBE": -3.08, "range": "0.63 eV, 18% of their mean size (0.04 eV without RPBE)", "signs": "agree"}, "clean": {"rev-vdW-DF2": -3.22, "r²SCAN+rVV10": -3.37, "optB88-vdW": -3.16, "RPBE": -2.75}}, "rise_from_the_clean_face_eV": {"rev-vdW-DF2": -0.45, "r²SCAN+rVV10": -0.32, "optB88-vdW": -0.55, "RPBE": -0.33, "range": "0.23 eV, 56% of their mean size (0.23 eV without RPBE)", "signs": "agree"}, "in_rev-vdW-DF2": {"bonded": "Cl to 1 Si", "bonded_on_the_clean_face": "Cl to 1 Co and 1 Si", "bonds_to_the_slab_Å": {"Cl1–Si(s)": [2.21]}, "bader_charge_e": -0.74, "work_function_eV": {"the_layer_alone": 3.47, "with_it": 3.68}, "to_the_nearest_spectators_Å": ["Cl1–H(l) 2.89", "Cl1–H(l) 2.91", "Cl1–H(l) 2.91"], "structure_Å": "Cl1 0.00 0.00 2.29; Si(s) 0.00 0.00 0.08; H(l) -2.39 1.53 2.82; H(l) 2.53 1.34 2.82; H(l) -2.42 -1.53 2.82"}, "notes": ["Some of the clean face's values are from a cell of another width."], "run_times": ["a search for a fragment's layers with the learned potential PET-MAD (232 atoms): 5,628 s on 16 vCPUs (AMD EPYC).", "anneals by molecular dynamics, and relaxations with a learned potential, and not DFT (177 atoms): 134 s on one shared H100.", "relaxations with a learned potential, and not DFT, 2 runs (177 to 178 atoms): 1 to 2 s each on one shared H100.", "rev-vdW-DF2 relaxation of a slab in our DFT code, 8 runs (177 to 178 atoms): 290 to 934 s each on 16 vCPUs (AMD EPYC, Intel Xeon).", "rev-vdW-DF2 single point on a slab in our DFT code, with a search for lower electronic states, 4 runs (177 to 178 atoms): 52 to 1,958 s each on 16 vCPUs (AMD EPYC, Intel Xeon).", "a search for a fragment's poses with the learned potential PET-MAD (145 atoms): 85 s on 16 vCPUs (AMD EPYC).", "a search for a fragment's poses among spectators with the learned potential PET-MAD (178 atoms): 701 s on 16 vCPUs (Intel Xeon).", "r²SCAN+rVV10 single point on a slab in our DFT code, with a search for lower electronic states, 2 runs (177 to 178 atoms): 765 to 832 s each on 16 vCPUs (Intel Xeon).", "optB88-vdW single point on a slab in our DFT code, with a search for lower electronic states, 2 runs (177 to 178 atoms): 108 to 166 s each on 16 vCPUs (AMD EPYC).", "RPBE single point on a slab in our DFT code, with a search for lower electronic states, 2 runs (177 to 178 atoms): 72 to 80 s each on 16 vCPUs (AMD EPYC).", "rev-vdW-DF2 force constants of an adsorbate by finite differences in our DFT code (178 atoms): 195 s on 16 vCPUs (AMD EPYC)."]}